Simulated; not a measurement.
{"formula": "PrCuIn", "space_group": "P-62m", "property": "optical response and colour of a metal", "method": {"name": "r²SCAN", "program": "our DFT code", "known_error": "In our tests on 21 metals, its reflectance near 633 nm missed the measured one by 4 percentage points in the median, but by 19 to 28 in copper, TiN and AuAl₂, and in an earlier test by 38 in VN."}, "notes": ["The spectrum is that of independent particles, without local fields or spin–orbit coupling. The free electrons' damping isn't calculated, but taken as 0.1 eV. The transitions between bands are smeared by 0.1 eV, and their lifetimes, which would smooth peaks and dips, are left out.", "A reflectance is a flat surface's at normal incidence, and the colour is that of its mirror reflection in daylight. They and ε are means over polarisations. The film is free-standing and has that mean ε, and the sunlight is AM1.5G. The sphere is far smaller than the wavelength, and a value for a range is a mean over photon energy. The dip is the lowest clear local minimum from 390 to 750 nm, and its place is only rough.", "r²SCAN puts the filled d bands of Cu too high, so any transitions from them begin too low, in a true metal by some tenths of an eV. The 4f electrons of Pr are held in the core, so every transition from or to them is missing.", "The lowest plasmon is taken as the first energy at which ε₁ rises through zero with an ε₂ under 2, or under 5 if that zero is sharp. The strongest peak of energy loss can lie far higher. Over 8 eV ε₁ often grazes zero, so the plasmon can be many eV wide, and another zero could have counted. Its energy hasn't been tested against measurement.", "The remaining notes are on the crystal's structure and ground state.", "Pr is calculated as trivalent, with its 4f electrons held in the core, so their moment and levels are left out. Its PAW file is pslibrary's, regenerated with an added f projector that was set by agreement with VASP."], "structure": {"cell": {"a": 7.534, "c": 4.183}, "sites": [["Pr", "3f", 0.4144, 0, 0], ["Cu", "1a", 0, 0, 0], ["Cu", "2d", "1/3", "2/3", 0.5], ["In", "3g", 0.7558, 0, 0.5]], "relaxed_in": "r²SCAN", "starting_structure": "a calculated one from the Materials Project"}, "values": {"unscreened_plasma_energy_of_free_electrons_eV": 2.86, "least_unscreened_plasma_energy_over_polarisations_eV": 2.3, "polarisation_of_plasmon_and_onset": "along c", "lowest_plasmon_eV": 12.47, "interband_onset_eV": null, "reflectance_percent": {"450 nm": 48, "550 nm": 54, "633 nm": 52, "650 nm": 51}, "permittivity_at_633_nm": {"ε1": 4.0, "ε2": 21}, "dip_in_reflectance": {"wavelength_nm": 440, "reflectance_percent": 48}, "interband_ε2": {"0.5 eV": 51, "0.75 eV": 34, "1 eV": 37, "1.25 eV": 32, "1.5 eV": 25, "2 eV": 22, "3 eV": 17, "5 eV": 7.2}, "colour_CIELAB": {"L*": 78, "a*": -3, "b*": 5, "C*": 6}, "sunlight_absorbed_by_an_opaque_piece_percent": 44, "daylight_through_a_10_nm_film_percent": 22, "width_of_hyperbolic_range_eV": 0.0, "absorption_of_a_small_sphere_in_water_um2_per_um3": {"400 to 700 nm": 14, "700 to 1350 nm": 5.2}, "mean_interband_ε2_from_800_to_2500_nm": 34}, "ground_state": {"method": "r²SCAN", "program": "our DFT code", "energy_above_hull_meV_per_atom": 0, "magnetic_order_without_4f_moments": "none"}, "notes_on_the_results": {"notes": ["The free electrons' plasma energy is 2.86 eV (2.3 across c and 3.7 along c). The plasmon is given for light polarised along c, where the crystal conducts best. That polarisation's ε₁ first rises through zero at 1.25 eV, but with an ε₂ of 19 that is too damped to count as a plasmon. The lowest zero that is sharp, or has little loss, is the plasmon at 12.47 eV.", "For light polarised along c, the ε₂ of the transitions between bands is already over 1 at 0.3 eV, the lowest energy that is looked at, so no onset is given. A clear window, in which it stays under 1 just above the plasmon, is looked for only where the plasmon lies under 5 eV.", "The absorption of a small sphere of it in water has no strong, clear peak between 0.5 and 5 eV, but rises to 74 μm² per μm³ by 5 eV. The sphere's plasmon needs ε₁ near −3.5 and a small ε₂.", "From 2.56 eV to 3.30 eV, ε₁ is negative for one polarisation and positive for another, and that is the widest of several such stretches. But to count as hyperbolic it has to be larger in size than ε₂ in both, and no such range is 0.05 eV wide. Within that stretch it comes nearest at 3.04 eV, where ε is −3.1 + 18i across c and 2.4 + 15i along c."]}, "run_times": {"this_property": ["Our DFT code, r²SCAN single point with independent-particle optics (9 atoms, 396 k-points, 73 empty bands): 36 min on 4 vCPUs (AMD EPYC)."]}}